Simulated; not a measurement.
{"formula": "MgPd7Sb2As2", "space_group": "I4/mmm", "property": "plasma frequency and Fermi velocity", "method": {"name": "r²SCAN", "program": "The DFT code and BoltzTraP2 26.3.1", "known_error": "In our tests on 28 metals, its plasma frequencies missed the measured ones by 13% in the median and were mostly too high, most of all in the magnets Fe and FeSn, at 1.7 and 2.6 times the measured."}, "notes": ["BoltzTraP2 interpolated the bands from 1596 irreducible k-points. The sums over the Fermi surface are at 300 K, without spin–orbit coupling. The plasma frequency is Drude's, unscreened. All electrons are taken to have one mean free path λ, which isn't calculated. Correlations that make electrons heavier are left out."], "values": {"plasma_frequency_eV": 4.21, "rms_fermi_velocity_1e5_m_per_s": 5.54, "resistivity_times_mean_free_path_1e-16_ohm_m2": 17.0, "lowest_plasma_frequency_eV": 3.29, "highest_plasma_frequency_eV": 4.59, "resistivity_times_mean_free_path_along_best_axis_1e-16_ohm_m2": 14.6, "resistivity_times_mean_free_path_along_worst_axis_1e-16_ohm_m2": 25.5}, "structure": {"cell": {"a": 3.893, "c": 30.176}, "sites": [["Mg", "2a", 0, 0, 0], ["Pd", "2b", 0, 0, 0.5], ["Pd", "4e", 0, 0, 0.302], ["Pd", "8g", 0, 0.5, 0.0677], ["Sb", "4e", 0, 0, 0.2133], ["As", "4e", 0, 0, 0.384]], "relaxed_in": "r²SCAN", "starting_structure": "a calculated one from the Alexandria database"}, "ground_state": {"method": "r²SCAN", "program": "dft", "energy_above_hull_meV_per_atom": 85, "magnetic_order": "none"}, "notes_on_the_results": {"notes": ["The plasma frequency is 4.59 eV in the ab plane and 3.29 along c, with a root mean square of 4.21. On their own k-mesh, these sums have 0.42 states per eV and atom at the Fermi level.", "The resistivity times λ is 14.6 × 10⁻¹⁶ Ω m² in the ab plane and 25.5 along c, with a harmonic mean of 17.0."]}, "run_times": {"this_property": ["r²SCAN single point with band energies (12 atoms, 200 k-points, bands at 45 k-points): 29 s on 4 vCPUs (Intel Xeon).", "r²SCAN single point with band energies, 9 runs (12 atoms, 200 k-points): from 13 s (bands at 119 k-points) to 48 s (bands at 320 k-points) on 16 vCPUs (Intel Xeon), summing to 4.3 min.", "BoltzTraP2, band interpolation and Boltzmann transport, 5 runs (12 atoms, 11 bands): from 5 s (45 irreducible k-points) to 31 s (1,596 irreducible k-points) on 4 vCPUs (Intel Xeon), summing to 61 s.", "Together these used 75 vCPU-minutes."]}}